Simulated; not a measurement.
{"formula": "AgF", "space_group": "Fm-3m", "property": "point defect", "of": {"defect": "F vacancy"}, "method": {"name": "r²SCAN supercell at one k-point, searched from several starting structures in PBEsol, corrected for its size, and set against HSE06's band edges", "program": "VASP 6.6.1, with our DFT code for the band edges and the permittivity, and pydefect 0.10.1 for the correction", "known_error": "Seven anion vacancies' levels were 0.6 eV from measured ones on average; formation energies were 0.5 eV off for Schottky and Frenkel pairs, nearly all in halides, and a like calculation of neutral oxygen vacancies was 0.8 eV off; those tests had no host whose gap r²SCAN closes."}, "notes": ["The remaining notes are on the crystal's structure and ground state.", "A real form can lie above another if it is made at high pressure or temperature. DFT can also misrank two forms, as r²SCAN puts rutile above anatase, and hcp Co above bcc.", "r²SCAN puts Cu's and Ag's filled d levels too high, so such a compound's gap is typically 1 to 2 eV too narrow, and can close."], "caution": "Some of these results are doubtful; see the notes after them.", "values": {"stable_charges": null, "transition_levels": null, "formation_energy_with_fermi_level_at_valence_band_top_eV": null, "formation_energy_with_fermi_level_in_mid_gap_eV": null}, "structure": {"cell": {"a": 4.921}, "sites": [["Ag", "4a", 0, 0, 0], ["F", "4b", 0.5, 0.5, 0.5]], "relaxed_in": "r²SCAN", "starting_structure": "a measured one from the Crystallography Open Database"}, "ground_state": {"method": "r²SCAN", "program": "our DFT code", "energy_above_hull_meV_per_atom": 20, "magnetic_order": "none"}, "notes_on_the_results": {"notes": ["Charges from +1 to −1 were calculated, in a supercell of 54 atoms whose images lie 10.4 Å apart. There, at one mean-value k-point, away from Γ, VASP relaxed six defect structures with PBEsol, and then, with r²SCAN, the best at each charge that the defect held. A relaxation stops, often at its first step in the second functional, once it is predicted to gain under 4 meV more in the first or 8 meV in the second, and that gain is counted. One that runs out of steps may have up to 50 meV left. The size correction (after Kumagai and Oba) uses a static permittivity of 8.8, from our DFT code's perturbation theory with r²SCAN. That functional gives this crystal next to no gap, so the permittivity is a rough one, from a coarse k-mesh that avoids the points of high symmetry, and with the response to a field in HSE06.", "The band edges are HSE06's, by our DFT code, 1.4 eV apart. Aligned by the mean electrostatic potential, HSE06's valence-band top lies 0.98 eV below r²SCAN's, and its conduction-band bottom 0.48 eV above r²SCAN's, whose bands overlap by 0.10 eV with the supercell's settings. Since its bands meet or nearly do, r²SCAN's edges needn't be the same states as HSE06's, so whatever rests on them is rough. Unless it is said below, a deep level stays put while those edges move, so its depth changes by that edge's shift.", "The defect's levels aren't settled, since at a charge of +1, 0 and −1 the whole cell rearranged. Started from the same rearrangement, the perfect supercell falls by 1.35 eV in PBEsol, so at the search's rough settings the crystal itself isn't stable.", "The study goes on without counting those runs of the defect, so none of the numbers below is settled. That leaves no calculated state at a charge of +1 and 0, though one there may be stable. It may lie far lower, so any formation energy below may be far too high, and any charge beyond those that were calculated is a guess. Started from the distortion around one of the defect's states, the perfect supercell falls by 1.29 eV in PBEsol, and each state's energy may hold a gain of that kind. As the Fermi level rises through the gap, the defect's charge goes from 0 to −1. (0/−1) isn't settled: at a charge of 0, a state that holds its hole may be missing. It isn't known whether the defect can turn positive.", "At a charge of −1, its 6 nearest Ag (at first 2.46 Å away) move about 0.45 Å inwards.", "Formation energy, not settled: 0.95 eV with the Fermi level in mid-gap (1.38 eV or less at the valence-band top and 0.27 eV at the conduction-band bottom), under the conditions of growth that favour the defect most, with a chemical potential, counted from the element at 0 K, of −1.84 eV for F, in equilibrium with solid Ag₃F₄ (structure by analogy) and solid Ag₅F₄ from our own calculations. These energies put the crystal 2 meV per atom above its competing phases of other formulas, which is within the functional's error, so it is taken as level with them, which narrows the chemical potentials' range or fixes them.", "At a charge of +1, 0 and −1 at least one starting structure didn't settle, or rearranged the whole cell, and is left out. Not every starting structure settled in the search for a distortion that traps a hole at a charge of −1, so a lower state at a charge of 0 may have been missed.", "These further numbers aren't settled. A state at a charge of 0 isn't counted, since the whole cell rearranged, and some of the charge is in a band. Another state at a charge of −1 isn't counted, since the whole cell rearranged. If they are counted, then by r²SCAN's own states, at 0 and −1, (0/−1) lies 0.20 eV above the valence-band top. A carrier in a wide orbital is counted from its band edge there, and moves with it from r²SCAN to HSE06. The energy of so spread a hole depends on the cell. At its one k-point, the perfect crystal's highest filled level lies 0.00 eV below the valence-band top. A rearranged cell's energy may include the 1.35 eV that the perfect supercell gains too. The formation energy in mid-gap is then 0.59 eV, under the conditions of growth that favour the defect most.", "The remaining notes are on the crystal's structure and ground state.", "The crystal lies 20 meV per atom above another structure of this formula, one from our own calculations in space group P6_3/mmc."]}, "run_times": {"this_property": ["Our DFT code, r²SCAN single point, 2 runs (2 atoms): 4 s (7×7×7 k-mesh) and 6 s (19×19×19 k-mesh) on 4 vCPUs (Intel Xeon).", "Our DFT code, HSE06 single point with band energies (2 atoms, 8×8×8 k-mesh, bands at 1 k-point): 5 s on 16 vCPUs (Intel Xeon).", "Our DFT code, r²SCAN single point with band energies (2 atoms, 9×9×9 k-mesh, bands at 4 k-points): 5 s on 4 vCPUs (Intel Xeon).", "Our DFT code, r²SCAN DFPT permittivity and Born charges with their ground state (2 atoms, 7×7×7 k-mesh): 19 s on 4 vCPUs (Intel Xeon).", "Our DFT code, HSE06 DFPT permittivity and Born charges with their ground state (2 atoms, 7×7×7 k-mesh): 3.5 min on 16 vCPUs (Intel Xeon).", "Our DFT code, r²SCAN DFPT Γ-point phonons with their ground state (2 atoms, 7×7×7 k-mesh): 24 s on 4 vCPUs (Intel Xeon).", "pydefect, finite-size charge corrections, 7 runs: 2 to 3 s each on 4 vCPUs, summing to 17 s.", "Its runs, timed or not, include those on the perfect crystal, and any on an element, but not those behind its hull of competing phases."]}}